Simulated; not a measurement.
{"formula": "Cs2NaYF6", "space_group": "Fm-3m", "property": "quasiparticle band gap", "method": {"name": "G₀W₀ from r²SCAN, without phonons or spin–orbit coupling, but for the values that name the coupling", "program": "dft", "known_error": "In our tests on 11 crystals to which it gave over 7 eV, G₀W₀ from r²SCAN missed the measured band gap by 0.45 eV on average and by up to 0.9, and was too wide in all five oxides and too narrow in three of four fluorides."}, "notes": ["For the gap with spin–orbit coupling, each band edge is moved as the coupling moves it in r²SCAN.", "Excitons absorb light below this gap: in our calculations on halides by 0.1 eV in a network with a narrow gap, as in PbI₂, and by 0.5 to 2.3 eV where the gap is wide or the complexes are separate, as in NaCl, LiF and Cs₂TiBr₆.", "The DFT code gives the quasiparticle levels, and our own scripts extrapolate them in plane waves and k-points and interpolate them onto a denser mesh of k-points."], "caution": "Some of these results are doubtful; see the notes after them.", "values": {"band_gap_eV": 11.42, "gap_type": "direct, or nearly so", "valence_top_at": "Γ", "conduction_bottom_at": "Γ", "least_direct_gap_eV": 11.42, "numerical_error_eV": 0.15, "quasiparticle_weight_at_valence_top": 0.8, "quasiparticle_weight_at_conduction_bottom": 0.89, "gap_between_the_same_states_in_r²SCAN_eV": 8.1, "gap_between_the_same_states_with_bare_exchange_eV": 19.3, "band_gap_with_spin_orbit_eV": 11.41, "least_direct_gap_with_spin_orbit_eV": 11.41}, "structure": {"cell": {"a": 9.025}, "sites": [["Cs", "8c", 0.25, 0.25, 0.25], ["Na", "4a", 0, 0, 0], ["Y", "4b", 0.5, 0.5, 0.5], ["F", "24e", 0.2589, 0, 0]], "relaxed_in": "r²SCAN", "starting_structure": "a calculated one from the Materials Project"}, "ground_state": {"method": "r²SCAN", "program": "dft", "energy_above_hull_meV_per_atom": 0, "band_gap_eV": 8.1, "magnetic_order": "none"}, "notes_on_the_results": {"notes": ["Those differ slightly, which adds to the error of any difference between the runs, and can by itself fail a check.", "Other k-points, in another valley or along a flat band, lie so near an edge in energy that whether the gap is direct is too close to tell. Taken at face value, the valence band is 0.01 eV lower at X than at Γ.", "On 27 k-points, with the screening and the empty bands cut off at 100 eV, G₀W₀'s gap is an unconverged 10.70 eV. Extrapolating the mesh, from 16 and 27 points, changes that by −0.01 eV. Extrapolating the basis, by runs with harder PAW files and cutoffs of up to 260 eV on a coarser mesh, and by a remainder that is fitted to higher cutoffs in small cells, changes it by +0.72 eV. The numerical error is about ±0.15 eV, mostly from the basis.", "Leaving out phonons usually makes so wide a gap wider than the real one, but G₀W₀ itself can fall short here, and the two errors then partly cancel: against measured gaps with the phonons' narrowing removed, G₀W₀ from r²SCAN was 0.3 eV too narrow in MgO and 0.9 in LiF."]}, "run_times": {"this_property": ["G₀W₀@r²SCAN quasiparticle energies with their ground state, 3 runs (10 atoms, 457 bands, 100 eV screening cutoff): from 7 s (4 k-points) to 17 s (3×3×3 k-mesh) on 4 vCPUs (Intel Xeon), summing to 37 s.", "G₀W₀@r²SCAN quasiparticle energies with their ground state, 3 runs (10 atoms, 4 k-points): from 64 s (489 bands, 105 eV screening cutoff) to 10 min (1,790 bands, 260 eV screening cutoff) on 4 vCPUs (Intel Xeon), summing to 14 min.", "r²SCAN single point with band energies, 2 runs (10 atoms, 4×4×4 k-mesh): 6 s (bands at 4 k-points) and 7 s (bands at 1 k-point) on 4 vCPUs (Intel Xeon).", "r²SCAN+SOC single point with band energies (10 atoms, 4×4×4 k-mesh, with a search for the band edges over many further k-points): 4 s on 16 vCPUs (AMD EPYC).", "Together these used 59 vCPU-minutes."]}}